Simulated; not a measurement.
{"formula": "C18H12O14Yb2", "space_group": "P-1", "property": "magnetic ground state among collinear orders", "method": {"name": "r²SCAN+rVV10", "program": "dft", "known_error": "On compounds of Ce, Yb and the actinides in our tests, it told rightly whether a magnet has a net moment or is an antiferromagnet in 29 of 41, and gave moments to 30 of 43 that have no magnetic order."}, "notes": ["The formula unit of a net moment is YbH₆C₉O₇.", "The moments are spins alone, and a site's is that within a sphere whose radius is about 0.4 of its atom's shortest bond.", "The values with spin–orbit coupling rest on a further run, with no atom moved and the spins started along c. All the others leave it out.", "r²SCAN binds trivalent Yb too weakly, by about 0.6 eV for each Yb atom beyond its usual error, and divalent YbCl₂ by 0.4, in our tests against measurement. It also puts Yb's filled 4f levels too high, which narrows the gap of a compound of divalent Yb or closes it.", "Beside the open 4f shell of trivalent Ce, Eu or Yb, the gap in r²SCAN+rVV10 usually opens at the 4f levels, and was 4 to 8 times too narrow in our tests on five oxides."], "caution": "Some of these results are doubtful; see the notes after them.", "structure": {"cell": {"a": 6.992, "b": 7.47, "c": 10.1, "alpha": 74.52, "beta": 71.4, "gamma": 87.8}, "sites": [["Yb", "2i", 0.1882, 0.2837, 0.4862], ["H", "2i", 0.2306, 0.4157, 0.146], ["H", "2i", 0.1847, 0.8027, 0.093], ["H", "2i", 0.3399, 0.3925, 0.8936], ["H", "2i", 0.2793, 0.6625, 0.3357], ["H", "2i", 0.433, 0.8049, 0.8537], ["H", "2i", 0.496, 0.5868, 0.3352], ["C", "2i", 0.0621, 0.4892, 0.8571], ["C", "2i", 0.1229, 0.4646, 0.7087], ["C", "2i", 0.1298, 0.451, 0.0822], ["C", "2i", 0.1913, 0.4394, 0.9403], ["C", "2i", 0.2132, 0.9911, 0.2793], ["C", "2i", 0.3238, 0.8877, 0.052], ["C", "2i", 0.3608, 0.9981, 0.1339], ["C", "2i", 0.4182, 0.9296, 0.5593], ["C", "2i", 0.4622, 0.8889, 0.9184], ["O", "2i", 0.0267, 0.5343, 0.6217], ["O", "2i", 0.1138, 0.8378, 0.3508], ["O", "2i", 0.1986, 0.1324, 0.325], ["O", "2i", 0.2494, 0.9914, 0.6091], ["O", "2i", 0.2652, 0.3583, 0.672], ["O", "2i", 0.3608, 0.5525, 0.3372], ["O", "2i", 0.4699, 0.7656, 0.5955]], "relaxed_in": "r²SCAN+rVV10", "starting_structure": "a measured one from the Crystallography Open Database"}, "values": {"magnetic_order": "antiferromagnetic", "kind_of_order_is_decided_in_this_method": false, "net_moment_μB_per_formula_unit": 0.0, "site_moments_μB": {"Yb": [0.95, -0.95]}, "with_spin_orbit": {"sizes_of_spin_moments_μB": {"Yb": 0.87}}, "without_it_on_the_same_k_points": {"sizes_of_spin_moments_μB": {"Yb": 0.95}}, "list_of_orders": [{"order": "spins opposed in all of the Yb–Yb pairs at 4.10 Å, all at 4.97 Å, all at 5.65 Å and none at 9.10 Å", "energy_meV_per_magnetic_atom": -0.3}, {"order": "the ground state's order (spins opposed in all of the Yb–Yb pairs at 4.10 Å, all at 4.97 Å, all at 5.65 Å and all at 9.10 Å)", "energy_meV_per_magnetic_atom": -0.3}, {"order": "spins opposed in all of the Yb–Yb pairs at 4.10 Å, none at 4.97 Å, none at 5.65 Å and all at 9.10 Å", "energy_meV_per_magnetic_atom": -0.2}, {"order": "spins opposed in none of the Yb–Yb pairs at 4.10 Å, all at 4.97 Å, none at 5.65 Å and none at 9.10 Å", "energy_meV_per_magnetic_atom": -0.2}, {"order": "parallel spins", "energy_meV_per_magnetic_atom": 0}]}, "ground_state": {"method": "r²SCAN+rVV10", "program": "dft", "energy_above_hull_meV_per_atom": 132}, "notes_on_the_results": {"notes": ["A run with spin–orbit coupling can settle in several states, so it was started both afresh and from the saved density of a run without the coupling. The start from the density gives the values with the coupling, since it ended 21 meV per Yb atom below the fresh start, which had a gap of 0.77 eV. These starts can't rule out a still lower state. Each run that read the density was on the DFT code, and its time includes a repeat of the run that saved it.", "By their coarse meshes of k-points, the list's energies can be several meV off.", "The lowest orders that were compared lie within 1 meV per magnetic atom of each other, so in this method the crystal would order only below about 10 K, if at all, unless other pairs of spins couple more strongly.", "The magnetic order is undecided, since the lowest states are too close to rank with confidence. One of them has a net moment of 1.0 μB per formula unit, and the values are for another. Spins are opposed in all of the Yb–Yb pairs at 4.10 Å and in all at 4.97 Å. The spins form alternating (010) layers, 3.1 to 4.1 Å apart.", "This is the lowest state found from 17 collinear starts. The list's distances and energies, per Yb, are from rougher runs with fewer k-points, on the structure relaxed from parallel spins. With the full k-points, and relaxed only where that promised a gain, this state lies 0.3 meV per Yb below parallel spins. Relaxing this order promised next to no gain, so its structure is the one to which the parallel start relaxed. The gap depends on the order: in r²SCAN+rVV10 and on the same k-points, another state, with a net moment of 1.0 μB per formula unit, has a gap that is 0.06 eV narrower. The list leaves out further states, from −0.2 up."]}}